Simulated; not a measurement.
{"formula": "Tm2Mn2O7", "space_group": "Fd-3m", "property": "band gap and magnetic moments under pressure", "method": {"name": "r²SCAN+U (U = 1.7 eV on Mn), from cells of slightly less and more volume with the shape and atoms relaxed, at 0 K", "program": "our DFT code", "known_error": "In our tests of r²SCAN on nine mostly stiff crystals without moments, the gap's dE/d ln V was on average 1.0 eV from the measured one and its dE/dP 7 meV per GPa, though a soft crystal's error per GPa can be many times that, and those tests say nothing of a magnet's slopes; none of those tests used our PAW files with 4f in the core."}, "notes": ["With 4f held in the core, the band edges are those of the other electrons, and the real crystal may have a 4f level between them.", "The remaining notes are on the crystal's structure and ground state.", "Tm is calculated as trivalent, with its 4f electrons held in the core, so their moment and levels are left out. Its PAW file is pslibrary's, regenerated with an added f projector that was set by agreement with VASP.", "Tm's empty 4f level may really lie below the conduction band, and narrow the gap.", "In our tests on oxides, the gap in r²SCAN with a U missed measured ones by 0.5 eV on average, and was about as often too wide as too narrow.", "r²SCAN+U can choose the wrong magnetic order, or give one to a crystal that really has none."], "values": {"gap_slope_with_pressure_meV_per_GPa": 25.8, "gap_slope_with_log_volume_eV": -5.59, "least_direct_gap_slope_with_log_volume_eV": -6.16, "log_moment_slope_with_log_volume": 0.59, "hydrostatic_bulk_modulus_GPa": 217}, "structure": {"origin_choice": 2, "cell": {"a": 9.812}, "sites": [["Tm", "16c", 0, 0, 0], ["Mn", "16d", 0.5, 0.5, 0.5], ["O", "8a", 0.125, 0.125, 0.125], ["O", "48f", 0.4194, 0.125, 0.125]], "relaxed_in": "r²SCAN+U (U = 1.7 eV on Mn)", "starting_structure": "a calculated one from the Materials Project"}, "ground_state": {"method": "r²SCAN+U", "program": "our DFT code", "energy_above_hull_meV_per_atom": 0, "band_gap_eV": 1.78, "magnetic_order_without_4f_moments": "ferromagnetic"}, "notes_on_the_results": {"notes": ["With 2% less and more volume (steps of 0.02 in ln V), and the shape and atoms relaxed, in the same magnetic order, the pressure changes by +4.54 and −4.15 GPa, which is a bulk modulus of 217 GPa.", "The r²SCAN+U gap changes by +113 meV when squeezed and by −111 meV when stretched, so dE/d ln V is −5.59 eV and dE/dP is 25.8 meV per GPa.", "The least direct gap changes by +123 meV when squeezed and by −123 meV when stretched, so its dE/d ln V is −6.16 eV and its dE/dP is 28.4 meV per GPa.", "The integral of the spin density's size, which is 0.62 μB per atom, changes by −1.12% when squeezed and by +1.25% when stretched, so d ln m/d ln V is 0.59. The net moment doesn't change."]}, "run_times": {"this_property": ["Our DFT code, r²SCAN+U relaxation in a fixed cell, 3 runs (22 atoms, 6×6×6 k-mesh, spin-polarised): from 13 s (1 step) to 19 s (3 steps) on 16 vCPUs (AMD EPYC), summing to 51 s.", "Our DFT code, r²SCAN+U single point with band energies, 3 runs (22 atoms, 6×6×6 k-mesh, bands at 22 k-points, spin-polarised): 13 to 20 s each on 16 vCPUs (AMD EPYC), summing to 47 s.", "Together these used 26 vCPU-minutes."]}}